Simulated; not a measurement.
{"formula": "CuInTe2", "space_group": "I-42d", "property": "phonon-limited carrier mobility", "of": {"carriers": "holes"}, "method": {"name": "An attempt at the Boltzmann equation with all phonons and electron–phonon matrix elements in PBEsol at the structure given", "program": "ABINIT 10.8.3"}, "notes": ["The remaining notes are on the crystal's structure and ground state.", "The ground state's two gaps alone don't show whether spin–orbit coupling has inverted the bands.", "r²SCAN+rVV10 puts Cu's and Ag's filled d levels too high, so such a compound's gap is typically 0.6 to 1.1 eV too narrow, and can close.", "With spin–orbit coupling a gap in r²SCAN+rVV10 is usually too narrow, unless the bands are inverted, so it needn't be nearer the real one than the gap without."], "caution": "Some of these results are doubtful; see the notes after them.", "structure": {"cell": {"a": 6.199, "c": 12.415}, "sites": [["Cu", "4a", 0, 0, 0], ["In", "4b", 0, 0, 0.5], ["Te", "8d", 0.2156, 0.25, 0.125]], "relaxed_in": "r²SCAN+rVV10", "starting_structure": "a measured one from the Crystallography Open Database"}, "values": {"drift_mobility_300K_cm2_per_V_s": null}, "measured": ["The measured hole mobility is about 130 cm²/(V s), with 2 × 10¹⁸ holes per cm³, at room temperature, by the Hall effect, on a polycrystal (Adamczyk et al., Chemistry of Materials, 2021).", "Defects scatter too, so a real sample's value tends to lie below a perfect crystal's."], "ground_state": {"method": "r²SCAN+rVV10", "program": "our DFT code", "energy_above_hull_meV_per_atom": 0, "magnetic_order": "none"}, "notes_on_the_results": {"notes": ["No value is given, since we calculate the scattering in PBEsol, in which this crystal's valence and conduction bands overlap or lie under 0.1 eV apart, or else meet once spin–orbit coupling is added."], "on_the_method": {"known_error": "It leaves out defects, dopants, polarons and two-phonon scattering, and our tests, in which ten mobilities came out 0.7 to 3.2 times those measured, had no run that failed a check, as this one did."}}, "run_times": {"this_property": ["ABINIT, PBEsol search for band valleys with its ground state (8 atoms): 7.1 min on 32 vCPUs (Intel Xeon)."]}}